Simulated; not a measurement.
{"formula": "TlBa2ReN4", "space_group": "P2_1/m", "property": "band gap", "method": {"name": "HSE06, without phonons or spin–orbit coupling, but for the values that name the coupling", "program": "dft", "known_error": "In our tests on 150 semiconductors to which it gave 1 to 4 eV, HSE06 missed the measured gap by 0.3 eV on average, and was up to about 1 eV too narrow in ionic ones."}, "notes": ["HSE06's band edges were sought on its k-mesh, at points where the ground state's bands lie at or near their edges, and where its own levels pointed to a narrower gap. So a place that symmetry doesn't fix is usually taken from those bands, and is only rough.", "The change that spin–orbit coupling makes to the gap is from HSE06 made self-consistent with it.", "In our tests on 16 gaps under 4 eV, HSE06 with the coupling was 0.2 eV narrower than measured on average, and it can be 1 eV narrower in an ionic crystal.", "Coordinates of k are in the reciprocal axes of the conventional cell."], "values": {"band_gap_eV": 2.74, "gap_type": "indirect", "valence_top_at": "near k = (0.16, 0.44, 0.06)", "conduction_bottom_at": "zone-boundary point k = (0, 0, 0.5)", "least_direct_gap_eV": 3.13, "least_direct_gap_at": "zone-boundary point k = (0, 0, 0.5)", "band_gap_with_spin_orbit_eV": 2.67, "least_direct_gap_with_spin_orbit_eV": 2.97}, "structure": {"cell": {"a": 6.206, "b": 6.122, "c": 8.515, "beta": 96.51}, "sites": [["Tl", "2e", 0.2436, 0.25, 0.2205], ["Ba", "2e", 0.7281, 0.25, 0.0087], ["Ba", "2e", 0.7466, 0.25, 0.5118], ["Re", "2e", 0.2741, 0.25, 0.7124], ["N", "2e", 0.0274, 0.25, 0.8027], ["N", "2e", 0.1959, 0.25, 0.4994], ["N", "4f", 0.4387, 0.0097, 0.7682]], "relaxed_in": "r²SCAN", "starting_structure": "a calculated one from the Open Quantum Materials Database"}, "ground_state": {"method": "r²SCAN", "program": "dft", "energy_above_hull_meV_per_atom": 0, "band_gap_eV": 2.27, "band_gap_with_spin_orbit_eV": 2.19, "magnetic_order": "none"}, "run_times": {"this_property": ["HSE06 single point with band energies, 2 runs (16 atoms): 9 s (12 k-points, bands at 2 k-points) and 21 s (36 k-points, bands at 10 k-points) on 16 vCPUs (AMD EPYC).", "HSE06+SOC single point with band energies (16 atoms, 12 k-points, bands at 2 k-points): 80 s on 16 vCPUs (AMD EPYC).", "Together these used 29 vCPU-minutes."]}}